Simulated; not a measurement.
{"formula": "HfZr3Bi2", "space_group": "Cmmm", "property": "optical response and colour of a metal", "method": {"name": "r²SCAN", "program": "dft", "known_error": "In our tests on 21 metals, its reflectance near 633 nm missed the measured one by 4 percentage points in the median, but by 19 to 28 in copper, TiN and AuAl₂, and in an earlier test by 38 in VN."}, "notes": ["The spectrum is that of independent particles, without local fields or spin–orbit coupling. The free electrons' damping isn't calculated, but taken as 0.1 eV. The transitions between bands are smeared by 0.1 eV, and their lifetimes, which would smooth peaks and dips, are left out.", "A reflectance is a flat surface's at normal incidence, and the colour is that of its mirror reflection in daylight. They and ε are means over polarisations. The film is free-standing and has that mean ε, and the sunlight is AM1.5G. The sphere is far smaller than the wavelength, and a value for a range is a mean over photon energy. The dip is the lowest clear local minimum from 390 to 750 nm, and its place is only rough.", "The lowest plasmon is taken as the first energy at which ε₁ rises through zero with an ε₂ under 2, or under 5 if that zero is sharp. The strongest peak of energy loss can lie far higher. Over 8 eV ε₁ often grazes zero, so the plasmon can be many eV wide, and another zero could have counted. Its energy hasn't been tested against measurement."], "values": {"unscreened_plasma_energy_of_free_electrons_eV": 3.14, "least_unscreened_plasma_energy_over_polarisations_eV": 2.59, "polarisation_of_plasmon_and_onset": "along a", "lowest_plasmon_eV": 17.35, "interband_onset_eV": null, "reflectance_percent": {"450 nm": 47, "550 nm": 52, "633 nm": 55, "650 nm": 56}, "permittivity_at_633_nm": {"ε1": -0.41, "ε2": 20}, "dip_in_reflectance": {"wavelength_nm": 400, "reflectance_percent": 45}, "interband_ε2": {"0.5 eV": 62, "0.75 eV": 44, "1 eV": 39, "1.25 eV": 30, "1.5 eV": 29, "2 eV": 20, "3 eV": 14, "5 eV": 12}, "plasmonic_quality_−ε1/ε2_at_633_nm": 0.02, "colour_CIELAB": {"L*": 77, "a*": 1, "b*": 5, "C*": 5}, "sunlight_absorbed_by_an_opaque_piece_percent": 44, "daylight_through_a_10_nm_film_percent": 24, "width_of_hyperbolic_range_eV": 0.0, "absorption_of_a_small_sphere_in_water_um2_per_um3": {"400 to 700 nm": 14, "700 to 1350 nm": 4.7}, "mean_interband_ε2_from_800_to_2500_nm": 38}, "structure": {"cell": {"a": 4.82, "b": 14.298, "c": 4.032}, "sites": [["Hf", "2a", 0, 0, 0], ["Zr", "2c", 0.5, 0, 0.5], ["Zr", "4j", 0, 0.1736, 0.5], ["Bi", "4i", 0, 0.3441, 0]], "relaxed_in": "r²SCAN", "starting_structure": "a calculated one from the Alexandria database"}, "ground_state": {"method": "r²SCAN", "program": "dft", "energy_above_hull_meV_per_atom": 84, "magnetic_order": "none"}, "notes_on_the_results": {"notes": ["The free electrons' plasma energy is 3.14 eV (3.4 along a, 3.3 along b and 2.6 along c). The plasmon is given for light polarised along a, where the crystal conducts best. That polarisation's ε₁ first rises through zero at 0.69 eV, but with an ε₂ of 42 that is too damped to count as a plasmon. The lowest zero that is sharp, or has little loss, is the plasmon at 17.35 eV.", "For light polarised along a, the ε₂ of the transitions between bands is already over 1 at 0.3 eV, the lowest energy that is looked at, so no onset is given. A clear window, in which it stays under 1 just above the plasmon, is looked for only where the plasmon lies under 5 eV.", "At 633 nm, by axis, ε is −3.3 + 20i along a, −0.06 + 20i along b and 2.2 + 21i along c. Depending on the polarisation, it reflects 57% along a, 54% along b and 53% along c, a contrast of 4 points.", "The absorption of a small sphere of it in water has no strong, clear peak between 0.5 and 5 eV, but rises to 46 μm² per μm³ by 5 eV. The sphere's plasmon needs ε₁ near −3.5 and a small ε₂.", "From 3.51 eV to 4.47 eV, ε₁ is negative for one polarisation and positive for another, and that is the widest of several such stretches. But to count as hyperbolic it has to be larger in size than ε₂ in both, and no such range is 0.05 eV wide. Within that stretch it comes nearest at 4.12 eV, where ε is −1.1 + 15i along a, −1.7 + 13i along b and 1.7 + 15i along c."]}, "run_times": {"this_property": ["r²SCAN single point with independent-particle optics (6 atoms, 432 k-points, 216-point k-mesh for the optics, 107 bands, k·p interpolation between the k-points): 64 s on 4 vCPUs (AMD EPYC)."]}}